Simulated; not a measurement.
{"formula": "ScAl3C3", "space_group": "P6_3/mmc", "property": "point defect", "of": {"defect": "interstitial H"}, "method": {"name": "HSE06 supercell at one k-point, with the atoms held where r²SCAN left them after a search in PBEsol, and corrected for its size", "program": "VASP 6.6.1, with our DFT code for the band gap and the permittivities, and pydefect 0.10.1 for the correction", "known_error": "Hydrogen's levels were 0.09 eV from measured ones on average in eight semiconductors."}, "notes": ["Only its likeliest places were calculated, so a lower one may have been missed. Only the nearest neighbours are listed, so longer bonds may be left out.", "A shallow level's depth isn't the hybrid's own, since the model takes its mass and permittivity from the study in r²SCAN.", "The remaining notes are on the crystal's structure and ground state.", "In an intermetallic compound, boride, carbide or silicide of a transition metal, the gap in r²SCAN can be too wide as well as too narrow."], "caution": "Some of these results are doubtful; see the notes after them.", "values": {"host_band_gap_eV": 0.74, "stable_charges": [1, 0], "transition_levels": [{"charges": "+1/0", "above_valence_band_eV": 0.74, "below_conduction_band_eV": 0.0, "kind": "shallow donor"}]}, "structure": {"cell": {"a": 3.346, "c": 16.722}, "sites": [["Sc", "2a", 0, 0, 0], ["Al", "2c", "1/3", "2/3", 0.25], ["Al", "4f", "1/3", "2/3", 0.6295], ["C", "2d", "1/3", "2/3", 0.75], ["C", "4f", "1/3", "2/3", 0.0869]], "relaxed_in": "r²SCAN", "starting_structure": "a measured one from the Crystallography Open Database"}, "ground_state": {"method": "r²SCAN", "program": "our DFT code", "energy_above_hull_meV_per_atom": 0, "magnetic_order": "none"}, "notes_on_the_results": {"notes": ["Charges from +1 to −1 were calculated, in a supercell of 126 atoms whose images lie 10.0 Å apart. There, at one mean-value k-point, away from Γ, VASP relaxed twelve defect structures with PBEsol, and then, with r²SCAN, the best at each charge that the defect held. A relaxation stops, often at its first step in the second functional, once it is predicted to gain under 4 meV more in the first or 8 meV in the second, and that gain is counted. One that runs out of steps may have up to 50 meV left. The size correction (after Kumagai and Oba) uses a static permittivity of 22 to over 200 by axis.", "VASP then ran HSE06 on two of the defect's structures and on the perfect cell, with the atoms held. Those are the states that were stable in r²SCAN or might become so, and the hybrid hasn't tested any other charge. The valence-band top is the perfect cell's highest level, moved by r²SCAN's step from its k-point to the true top, and the gap of 0.7 eV is HSE06's by our DFT code.", "As the Fermi level rises through the gap, the defect's charge goes from +1 to 0. (+1/0) is shallow: no deeper state of its electron was found, and a hydrogen-like model with a calculated band mass of 0.39 free-electron masses binds it by under 0.01 eV. No negative state was found to be stable in the gap.", "Counting from the valence-band top, the study from r²SCAN's energies, in the same gap, has (+1/0) shallow, under 0.01 eV from the conduction-band bottom by a hydrogen-like model.", "At a charge of +1, it has 1 C at 1.11 Å.", "In HSE06 some of the charge is in a band at a charge of 0, so that state is left out.", "These further numbers aren't settled. A state at a charge of 0 isn't counted, since some of the charge is in a band. If it is counted, then by HSE06's own states, at +1 and 0, (+1/0) lies 0.37 eV inside the conduction band. The energy of so spread an electron depends on the cell. At its one k-point, the perfect crystal's lowest empty level lies 0.52 eV above the conduction-band bottom, and the electron gains up to 0.09 eV by exchange with itself."]}, "run_times": {"this_property": ["Our DFT code, r²SCAN single point (14 atoms, 98 k-points): 6 s on 4 vCPUs (AMD EPYC).", "Our DFT code, HSE06 single point (14 atoms, 128 k-points): 22 s on 16 vCPUs (AMD EPYC).", "Our DFT code, r²SCAN single point with band energies (14 atoms, 162 k-points, bands at 4 k-points): 6 s on 4 vCPUs (AMD EPYC).", "Our DFT code, r²SCAN DFPT Γ-point phonons, permittivity and Born charges with their ground state (14 atoms, 128 k-points, 363-point k-mesh for the density and further k-points of its own for the field's response): 25 s on 16 vCPUs (AMD EPYC).", "Our DFT code, r²SCAN DFPT Γ-point phonons with their ground state (14 atoms, 507 k-points): 32 s on 16 vCPUs (AMD EPYC).", "pydefect, finite-size charge corrections, 14 runs: 3 to 7 s each on 4 vCPUs, summing to 67 s.", "Its runs, timed or not, include those on the perfect crystal, and the semilocal search for the defect's structures."]}}